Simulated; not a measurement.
{"formula": "GdAlO3", "space_group": "Pnma", "property": "a first look at the mean thermal expansion and, from orthorhombic up, each axis's", "method": {"name": "quasi-harmonic phonons in a learned potential, starting from the crystal as relaxed in r²SCAN", "program": "the learned potential PET-OMat", "settings": {"potential": "PET-OMat"}, "run_in": "PET-OMat", "by_quantity": ["bulk modulus: PET-OMat, Reuss's bound at 300 K, on a structure that the potential relaxed and DFT didn't", "Grüneisen parameter: PET-OMat, quasi-harmonic to first order, on a structure that the potential relaxed and DFT didn't, at 300 K", "heat capacity: PET-OMat, quasi-harmonic to first order, at constant pressure, on a structure that the potential relaxed and DFT didn't, at 300 K", "linear thermal expansion: PET-OMat, quasi-harmonic to first order, on a structure that the potential relaxed and DFT didn't, at 300 K; a mean over directions", "mean linear thermal expansion: PET-OMat, quasi-harmonic to first order, on a structure that the potential relaxed and DFT didn't; a mean over directions"], "in_general": "The potential, not DFT, relaxes the crystal, whose phonons are calculated with it pulled and pushed. Grüneisen's relation gives the expansion, at the volume of 0 K. A potential's phonons can change erratically with strain. Which axis expands most is often wrong. The potential gives the forces and stresses. Our own scripts relax the crystal and take its compliance and force constants by finite differences, phonopy interpolates those, and the scripts sum over the modes.", "caveats": ["The phonons are on a dense mesh, with the crystal pulled and pushed a little. The axes are those of its cell in Pnma, with a = 5.37, b = 7.51 and c = 5.28 Å. The values along them are very unsure: the length of our pulls alone can part two equivalent directions by 10 × 10⁻⁶/K, as it did when hcp Zr was treated as orthorhombic. It leaves out electrons, spins, defects, melting and other changes of phase, and any anharmonicity beyond the modes' shift with strain.", "This first-order formula was chosen here over the full quasi-harmonic one because it matched measured expansions better, and this crystal may have been among those compared."]}, "structure": {"cell": {"a": 5.307, "b": 7.444, "c": 5.247}, "sites": [["Gd", "4c", 0.0397, 0.25, 0.491], ["Al", "4a", 0, 0, 0], ["O", "4c", 0.4849, 0.25, 0.5742], ["O", "8d", 0.2147, 0.5394, 0.7152]], "relaxed_in": "r²SCAN", "starting_structure": "a measured one from the Crystallography Open Database"}, "values": {"mean_linear_thermal_expansion_at_300_K_by_a_learned_potential_in_10⁻⁶/K": 8.5, "mean_linear_thermal_expansion_from_300_to_1000_K_by_a_learned_potential_in_10⁻⁶/K": 10.3, "mean_Grüneisen_parameter_at_300_K_by_a_learned_potential": 1.56, "thermal_pressure_coefficient_at_300_K_by_a_learned_potential_in_MPa/K": 4.58, "Reuss_bulk_modulus_at_300_K_by_a_learned_potential_in_GPa": "176.3 (and 184.4 at 0 K without vibrations)", "heat_capacity_at_constant_pressure_at_300_K_by_a_learned_potential_in_J/(K·mol_of_atoms)": 19.2, "thermal_expansion_along_a_at_300_K_by_a_learned_potential_in_10⁻⁶/K": 5.1, "thermal_expansion_along_b_at_300_K_by_a_learned_potential_in_10⁻⁶/K": 11.2, "thermal_expansion_along_c_at_300_K_by_a_learned_potential_in_10⁻⁶/K": 9.3}, "notes_on_the_results": {"notes": ["Thermal expansion, quasi-harmonic to first order, in the learned potential PET-OMat, which learned PBE. The potential itself relaxed the crystal, to 10.65 Å³ per atom, and every value here is for that structure, which DFT didn't relax. The phonons are on a dense mesh, with the crystal pulled and pushed a little. The axes are those of its cell in Pnma, with a = 5.37, b = 7.51 and c = 5.28 Å. The values along them are very unsure: the length of our pulls alone can part two equivalent directions by 10 × 10⁻⁶/K, as it did when hcp Zr was treated as orthorhombic. It leaves out electrons, spins, defects, melting and other changes of phase, and any anharmonicity beyond the modes' shift with strain. PET-OMat takes no spins as input, and learned mostly from parallel ones.", "At 300 K the mean linear coefficient is 8.5 × 10⁻⁶/K: 5.1 along a, 11.2 along b and 9.3 along c. The mean coefficient is 3.1 at 100 K, 6.5 at 200 K, 9.5 at 400 K, 10.1 at 500 K, 10.7 at 700 K, 11.0 at 1000 K and 11.1 at 1300 K, and averages 10.3 from 300 to 1000 K. The modes and the stiffness are kept as at 0 K, so a real crystal's coefficient usually rises further when hot.", "At 300 K the coefficient is the mean Grüneisen parameter, 1.56, times the heat capacity, 2.93 J/(K cm³), over three times the bulk modulus, 179.0 GPa by Reuss's bound, all at the volume that zero-point motion gives at 0 K. The first two multiply to the thermal pressure coefficient, by which the pressure rises at fixed volume: 4.58 MPa/K.", "The lowest third of the modes, at 163 cm⁻¹ on average and with 57% of their kinetic energy on Gd, have a Grüneisen parameter of 1.52, and add 3.4 × 10⁻⁶/K to the mean coefficient. For the middle third (374 cm⁻¹, 66% on O) those are 1.50 and 2.8, and for the highest (556 cm⁻¹, 81% on O) 1.70 and 2.3.", "If the cell were held, the thermal pressure would grow by 3.71 along a, 5.16 along b and 5.19 along c, in MPa/K. The compliances that turn that into strain, at the volume of 0 K, are S₁₁ = 4.61, S₂₂ = 4.53, S₃₃ = 3.65, S₁₂ = −1.49, S₁₃ = −0.83 and S₂₃ = −1.28 per TPa.", "Zero-point motion changes the static crystal's volume by +0.89%, and warming to 300 K by a further +0.42%. That takes the bulk modulus from the static crystal's 184.4 GPa to 176.3. The heat capacity at 300 K is 19.0 J/(K·mol of atoms) at constant volume, and 19.2 at constant pressure."]}, "run_times": {"this_calculation": ["The learned potential PET-OMat, relaxation (20 atoms): 11 s on 4 vCPUs (AMD EPYC).", "The learned potential PET-OMat, relaxation, and quasi-harmonic phonons in supercells (20-atom unit cell): 4.3 min on 4 vCPUs (AMD EPYC).", "Together these used 18 vCPU-minutes."]}}